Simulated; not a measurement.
{"formula": "Ca7NbSi4O17F", "space_group": "Pc", "property": "relaxed structure and formation energy", "method": {"name": "r²SCAN", "program": "dft", "known_error": "On oxides and halides in our tests, it missed measured formation enthalpies by 0.07 eV per atom and volumes by 1% on average. Its competing phases and elements may have used any of our builds. Put on one zero, their energies agreed within 0.13 meV per atom in nine of ten, but about one magnetic run in fifty ended in another state."}, "notes": ["A learned potential took the relaxation's first steps, and DFT finished it. No distortion of lower symmetry was looked for, except any that an order of spins or orbitals brings, so the crystal may be unstable against one.", "The hull is built from a list of measured and predicted phases of these elements, in the same method. Most of those were relaxed by a learned potential and then loosely by DFT, which in a few left the potential's cell as it was.", "In our tests the cohesive energies of 22 transition metals missed by 0.4 eV per atom on average, and a compound carries its elements' errors in proportion.", "A label such as Ca1 counts that element's sites, in the structure's order.", "Our list of phases has no other structure of this formula, so none was compared.", "In a wide-gap oxide of Ti, V, Nb, Ta, Mo or W, the gap in r²SCAN is typically 0 to 15% below the measured edge of absorption, by our tests."], "values": {"formation_energy_eV_per_atom": -3.344, "energy_above_hull_meV_per_atom": 0, "cohesive_energy_eV_per_atom": 6.31, "band_gap_eV": 4.39, "gap_is_direct": true, "least_direct_gap_eV": 4.39, "density_g_per_cm3": 3.29, "volume_Å3_per_atom": 13.08, "magnetic_order": "none", "dimensions_of_bonding": 3, "is_polar": true, "nearest_neighbours_Å": {"Si–O": 1.6, "Nb–O": 1.87, "Ca–O": 2.25, "Ca–F": 2.31}, "neighbours": {"Ca1": "7 O (6 at 2.29 to 2.55 and 1 at 2.95 Å) and 1 F at 2.38 Å", "Ca2": "6 O (4 at 2.31 to 2.43 and 2 at 2.77 to 2.79 Å) and 1 F at 2.42 Å [2 more O at 3.19 to 3.20 Å]", "Ca3": "7 O at 2.32 to 2.64 Å", "Ca4": "6 O at 2.31 to 2.64 Å and 1 F at 2.31 Å [1 more O at 3.08 Å]", "Ca5": "6 O at 2.25 to 2.67 Å and 1 F at 2.38 Å", "Ca6 and Ca7": "6 O at 2.27 to 2.50 Å [CaO₆ octahedron, angles 68 to 118°]", "Nb": "6 O at 1.87 to 2.25 Å [NbO₆ octahedron, uneven bonds, angles 78 to 107°]", "Si1, Si2, Si3 and Si4": "4 O at 1.60 to 1.66 Å [SiO₄ tetrahedron, angles 97 to 118°]", "O1, O6 and O14": "1 Si at 1.60 to 1.62 Å and 3 Ca (2 at 2.28 to 2.41 and 1 at 2.67 to 2.95 Å)", "O2, O11 and O12": "1 Nb at 1.87 to 1.90 Å and 3 Ca at 2.31 to 2.53 Å", "O3": "2 Si at 1.66 Å (162° apart) and 2 Ca at 2.53 and 2.64 Å", "O4": "2 Si at 1.65 and 1.66 Å (144° apart) and 1 Ca at 2.46 Å", "O5, O7, O8, O9, O13 and O16": "1 Si at 1.61 to 1.62 Å and 3 Ca at 2.25 to 2.56 Å", "O10": "1 Si at 1.62 Å, 1 Nb at 2.12 Å (Si–O–Nb 139°) and 1 Ca at 2.45 Å", "O15 and O17": "1 Si at 1.63 Å, 1 Nb at 2.13 to 2.25 Å and 2 Ca at 2.43 to 2.79 Å", "F": "4 Ca (1 at 2.31, 2 at 2.38 and 1 at 2.42 Å)"}, "shortest_distances_of_other_pairs_Å": {"Ca–Si": 2.98, "Si–Si": 3.15, "Ca–Nb": 3.32, "Nb–Si": 3.39, "Ca–Ca": 3.52}, "lowest_mixture_of_other_formulas": [{"formula": "Ca8Si5O18", "space_group": "Pbcn", "share_of_atoms": 0.344, "formation_energy_eV_per_atom": -3.312, "structure_is_from": "the Materials Project"}, {"formula": "Ca4Si2O7F2", "space_group": "P2_1/c", "share_of_atoms": 0.25, "formation_energy_eV_per_atom": -3.509, "structure_is_from": "the Materials Project"}, {"formula": "CaSiO3", "space_group": "P-1", "share_of_atoms": 0.222, "formation_energy_eV_per_atom": -3.277, "structure_is_from": "the Materials Project"}, {"formula": "Ca2Nb2O7", "space_group": "P2_1", "share_of_atoms": 0.183, "formation_energy_eV_per_atom": -3.2, "structure_is_from": "the Materials Project"}], "energy_above_that_mixture_meV_per_atom": -11}, "measured": ["Measured at an unlisted temperature: a = 7.370 Å, b = 10.431 Å, c = 10.863 Å and β = 110.10° (Tschermaks Mineralogische und Petrographische Mitteilungen 30, 249, 1982; COD 9009612). The relaxed volume is 0.1% larger. In the measured cell, the relaxed fractional coordinates put every atom within 0.15 Å of its measured place.", "Measured: density 3.3 g/cm³ (niocalite, calculated from X-ray cell).", "Measured: density 3.32 g/cm³ (niocalite, measured specific gravity, natural crystal).", "Measured: volume 13.07 Å³/atom (diffraction)."], "structure": {"cell": {"a": 7.382, "b": 10.436, "c": 10.824, "beta": 109.7}, "sites": [["Ca", "2a", 0, 0.1197, 0], ["Ca", "2a", 0.1358, 0.3345, 0.7345], ["Ca", "2a", 0.2054, 0.1479, 0.3773], ["Ca", "2a", 0.3299, 0.3643, 0.152], ["Ca", "2a", 0.5132, 0.1294, 0.9783], ["Ca", "2a", 0.647, 0.3466, 0.7478], ["Ca", "2a", 0.7135, 0.1677, 0.3908], ["Nb", "2a", 0.8258, 0.3603, 0.1271], ["Si", "2a", 0.0321, 0.4321, 0.4495], ["Si", "2a", 0.3347, 0.0535, 0.6924], ["Si", "2a", 0.4492, 0.4458, 0.4323], ["Si", "2a", 0.8959, 0.0581, 0.7018], ["O", "2a", 0.0158, 0.2805, 0.4687], ["O", "2a", 0.0565, 0.2629, 0.1862], ["O", "2a", 0.1131, 0.0306, 0.6942], ["O", "2a", 0.2602, 0.4733, 0.4776], ["O", "2a", 0.3155, 0.002, 0.5481], ["O", "2a", 0.3912, 0.2021, 0.727], ["O", "2a", 0.4181, 0.4694, 0.8011], ["O", "2a", 0.4561, 0.0348, 0.3138], ["O", "2a", 0.4541, 0.2974, 0.3941], ["O", "2a", 0.6244, 0.4877, 0.5627], ["O", "2a", 0.6418, 0.271, 0.1788], ["O", "2a", 0.7518, 0.2797, 0.9635], ["O", "2a", 0.7622, 0.0058, 0.5608], ["O", "2a", 0.8745, 0.2091, 0.7253], ["O", "2a", 0.9067, 0.4871, 0.3052], ["O", "2a", 0.9031, 0.0236, 0.3302], ["O", "2a", 1.0053, 0.4953, 0.0756], ["F", "2a", 0.233, 0.2528, 0.9564]], "relaxed_in": "r²SCAN", "before_relaxation": {"source": "a measured one from the Crystallography Open Database", "space_group": "Pc", "cell": {"a": 7.37, "b": 10.431, "c": 10.863, "beta": 110.1}, "sites": [["Ca", "2a", 0, 0.1257, 0], ["Ca", "2a", 0.1302, 0.3383, 0.7392], ["Ca", "2a", 0.2044, 0.1539, 0.387], ["Ca", "2a", 0.3321, 0.3675, 0.1495], ["Ca", "2a", 0.5125, 0.1321, 0.9923], ["Ca", "2a", 0.6397, 0.3458, 0.7484], ["Ca", "2a", 0.7092, 0.1651, 0.3944], ["Nb", "2a", 0.822, 0.3605, 0.13], ["Si", "2a", 0.0162, 0.4346, 0.4472], ["Si", "2a", 0.3301, 0.0578, 0.6954], ["Si", "2a", 0.4411, 0.4459, 0.4347], ["Si", "2a", 0.89, 0.0593, 0.7029], ["O", "2a", 0.0025, 0.281, 0.4673], ["O", "2a", 0.0605, 0.263, 0.1893], ["O", "2a", 0.1065, 0.033, 0.6893], ["O", "2a", 0.2465, 0.468, 0.4733], ["O", "2a", 0.3195, 0.002, 0.5573], ["O", "2a", 0.3825, 0.204, 0.7253], ["O", "2a", 0.4135, 0.474, 0.8033], ["O", "2a", 0.4425, 0.03, 0.3193], ["O", "2a", 0.4605, 0.299, 0.4083], ["O", "2a", 0.6045, 0.495, 0.5683], ["O", "2a", 0.6405, 0.261, 0.1863], ["O", "2a", 0.7455, 0.275, 0.9673], ["O", "2a", 0.7615, 0.005, 0.5673], ["O", "2a", 0.8745, 0.21, 0.7343], ["O", "2a", 0.8945, 0.491, 0.3063], ["O", "2a", 0.9075, 0.025, 0.3303], ["O", "2a", 0.9965, 0.497, 0.0763], ["F", "2a", 0.2355, 0.254, 0.9593]]}}, "notes_on_the_results": {"notes": ["Through its 6 to 7 O and 0 to 1 F, each Ca shares edges with 4 to 8 Ca, 0 to 1 Nb and 0 to 3 Si, and corners with 0 to 3 Ca, 0 to 1 Nb and 0 to 5 Si. Through its 6 O, Nb shares edges with 5 Ca, and corners with 4 Ca and 3 Si. Through its 4 O, Si1 shares edges with 2 Ca, and corners with 4 Ca, 2 Nb and 1 Si (Si–O–Si 144°). Through their 4 O, Si2 and Si4 each share edges with 3 Ca, and corners with 5 Ca and 1 Si (Si–O–Si 162°). Through its 4 O, Si3 shares an edge with 1 Ca, and corners with 6 Ca, 1 Nb and 1 Si (Si–O–Si 144°).", "The formation energy is relative to fcc Ca, bcc Nb, diamond Si, O₂ molecules and F₂ molecules.", "The relaxed crystal is itself among the listed phases, one from the Materials Project, and the Materials Project or the COD lists a sample in its space group.", "No moments survive from a start with parallel spins.", "The band gap is direct, at the zone-boundary point k = (0.5, 0.5, 0). The conduction bands are as low at the zone-boundary point k = (0, 0.5, 0), to within 0.01 eV. Here k is in the reciprocal axes of the conventional cell."]}, "run_times": {"relaxation_and_ground_state": ["The learned potential PET-MAD, first guess at the structure, which DFT may not use (60 atoms): 25 s on 4 vCPUs (Intel Xeon).", "r²SCAN single point, 2 runs (60 atoms): 29 s (48 k-points) and 85 s (20 k-points, spin-polarised) on 16 vCPUs.", "r²SCAN relaxation (60 atoms, 20 k-points, 6 steps): 39 s on 16 vCPUs (AMD EPYC).", "r²SCAN single point with band energies, 2 runs (60 atoms, 20 k-points): 62 s (bands at 39 k-points) and 90 s (bands at 63 k-points) on 16 vCPUs (AMD EPYC).", "Together these used 83 vCPU-minutes."]}}